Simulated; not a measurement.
{"formula": "LaCu", "space_group": "Cmcm", "property": "magnetic ground state among collinear orders", "method": {"name": "r²SCAN", "program": "dft", "known_error": "On metals with no moment on V to Ni or in an f shell in our tests, it told rightly whether a magnet has a net moment or is an antiferromagnet in 4 of 7, gave moments to 7 of 18 that have no magnetic order, and made weak magnets' moments several times too large. Its competing phases and elements may have used any of our builds. Put on one zero, their energies agreed within 0.13 meV per atom in nine of ten, but about one magnetic run in fifty ended in another state."}, "notes": ["The moments are spins alone, and a site's is that within a sphere whose radius is about 0.4 of its atom's shortest bond.", "The polarisation is averaged over about 0.1 eV."], "caution": "Some of these results are doubtful; see the notes after them.", "structure": {"cell": {"a": 4.049, "b": 10.748, "c": 4.59}, "sites": [["La", "4c", 0, 0.1412, 0.25], ["Cu", "4c", 0, 0.4386, 0.25]], "relaxed_in": "r²SCAN", "starting_structure": "a calculated one from the Alexandria database"}, "values": {"magnetic_order": "ferromagnetic", "kind_of_order_is_decided_in_this_method": false, "net_moment_μB_per_formula_unit": 0.16, "magnetisation_T": 0.038, "site_moments_μB": {"La": 0.05}, "spin_polarisation_at_fermi_level_percent": 3, "list_of_orders": [{"order": "parallel spins", "energy_meV_per_magnetic_atom": 0}, {"order": "no moments", "energy_meV_per_magnetic_atom": 2.2}]}, "ground_state": {"method": "r²SCAN", "program": "dft", "energy_above_hull_meV_per_atom": 14}, "notes_on_the_results": {"notes": ["By their coarse meshes of k-points, the list's energies can be several meV off.", "The crystal lies 14 meV per atom above another structure of this formula, one from the Materials Project in space group Pnma.", "The magnetic order is undecided, since the lowest states are too close to rank with confidence. The values are for one of them. DFT often gives a metal weak moments that the real one lacks, so this one's may not be real.", "No state is clearly lower than this one, of those found from seven collinear starts. The list's distances and energies, per La, are from rougher runs with fewer k-points, on the structure relaxed from parallel spins. With the two compared states relaxed and with the full k-points, the best other state lies 1.9 meV per La higher. One rougher run, whose opposed spins are slight within the atomic spheres, ended 0.8 meV per La above parallel spins, and isn't counted among the other states."]}}